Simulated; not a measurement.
{"formula": "CsXeF7", "space_group": "P2_13", "property": "refractive index and optical absorption", "method": {"name": "r²SCAN with spin–orbit coupling, by independent particles, with the shift that would give HSE06's gap without the coupling, and without excitons, local fields or phonons", "program": "dft", "known_error": "In our tests it missed 15 measured gaps of compounds of Tl, Pb or Bi by 0.4 eV on average, mostly too low, and eight refractive indices were 4% too high."}, "notes": ["Each transition is smeared by 0.1 eV, which limits how well an onset is placed.", "The onsets rest on HSE06's gap, which is too narrow in such halides, and leave out excitons, which lower a real edge and so take back part of that error. In our tests on five, that gap lay from 1.5 eV under the measured edge of absorption to 0.3 above it.", "The remaining notes are on the crystal's structure and ground state.", "The gap of a halide in r²SCAN is typically 25 to 35% too narrow, by our tests.", "With spin–orbit coupling a gap in r²SCAN is usually too narrow, so it needn't be nearer the real one than the gap without."], "caution": "The crystal's structure or ground state is in some doubt; see the notes after the results.", "values": {"refractive_index_at_long_wavelengths": 1.73, "electronic_permittivity": 3.0, "refractive_index_at_589_nm": 1.78, "abbe_number": 19, "onset_of_direct_absorption_at_1_per_μm_eV": 4.38, "onset_above_band_gap_eV": 0.01, "onset_of_direct_absorption_at_10_per_μm_eV": 4.38, "direct_absorption_at_589_nm_per_μm": 0, "efficiency_of_an_ideal_solar_cell_0.5_μm_thick_by_direct_absorption_percent": 0.0}, "structure": {"cell": {"a": 8.523}, "sites": [["Cs", "4a", 0.1008, 0.1008, 0.1008], ["Xe", "4a", 0.4024, 0.4024, 0.4024], ["F", "4a", 0.5432, 0.5432, 0.5432], ["F", "12b", 0.0868, 0.8208, 0.8464], ["F", "12b", 0.1082, 0.6986, 0.113]], "relaxed_in": "r²SCAN", "starting_structure": "a calculated one from the Materials Project"}, "ground_state": {"method": "r²SCAN", "program": "dft", "energy_above_hull_meV_per_atom": 0, "magnetic_order": "none"}, "notes_on_the_results": {"notes": ["Every transition is moved up by 0.86 eV, which without the coupling would make the least direct gap 4.90 eV, as in HSE06. The coupling narrows r²SCAN's least direct gap by 0.53 eV, to 3.51 eV, which the shift makes 4.38 eV. It narrows r²SCAN's band gap by 0.51 eV, and the same change turns the 4.88 eV in HSE06 into 4.37 eV.", "Up to 11 eV, the mean ε₂, smoothed, has 6 peaks, of which the lowest in energy and the most prominent are 4.8 at 4.5 eV, 5.0 at 5.9 eV, 4.5 at 7.9 eV and 3.6 at 8.9 eV.", "Without the coupling, by the same functional and shift, absorption would reach 1 per μm at 4.90 eV, which is 0.02 eV above its band gap of 4.88 eV; the index at 589 nm would be 1.77; the Abbe number would be 21.1; a film's efficiency would be 0.0%.", "The remaining notes are on the crystal's structure and ground state.", "The ground state's band edges weren't searched for again with spin–orbit coupling, so its gap with that may be too wide."]}, "run_times": {"this_property": ["HSE06 single point with band energies (36 atoms, 3×3×3 k-mesh, bands at 5 k-points): 2.6 min on 16 vCPUs (AMD EPYC).", "r²SCAN+SOC single point with band energies (36 atoms, 3×3×3 k-mesh, with a search for the band edges over many further k-points): 32 s on 16 vCPUs (AMD EPYC).", "r²SCAN+SOC single point with independent-particle optics (36 atoms, 3×3×3 k-mesh, 12×12×12 k-mesh for the optics, 248 empty bands): 2.0 h on 32 vCPUs (AMD EPYC).", "r²SCAN single point with independent-particle optics (36 atoms, 3×3×3 k-mesh, 12×12×12 k-mesh for the optics, 124 empty bands): 12 min on 16 vCPUs (AMD EPYC).", "r²SCAN single point with independent-particle optics (36 atoms, 32 k-points, 124 empty bands): 26 min on 4 vCPUs (AMD EPYC).", "Together these used 68 vCPU-hours."]}}